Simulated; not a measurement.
{"material": "amorphous SiO₂/largely crystalline HfO₂ with an oxide layer of 50% La and 50% U", "family": "dipole layers between amorphous silica and largely crystalline hafnia", "design": {"dopant": "U", "codopant": "La", "share": 50}, "added_cations_1e14_per_cm2": {"La": 3.63, "U": 3.63}, "method": "Learned potentials made this structure. NEP89 quenched the two films, and PET-MAD relaxed them, and then, with every mass set to 25 u, melted the middle of the stack at 5000 K, held it at 3200 K for 4.5 ps, cooled it to 1400 K in 9 ps and then to 100 K, and relaxed it. r²SCAN at 500 eV (PAW, Γ point, dipole correction) then relaxed it for up to 12 steps, towards 0.12 eV/Å. Atoms tagged 0 stayed where the potentials put them, and those tagged 2 moved as one body. The undoped stacks' and crystalline oxides' values were calculated beforehand in the DFT code, with the same PAW files. A threshold shift is the vacuum step of a blank, which is the same stack with a layer of HfO₂, less this stack's.", "check_against_measurements": "This method missed its check: for six elements, differences between mean shifts were 0.32 V off, where 0.25 was allowed and predicting no change gives 0.44. That supports a large change's direction, and not its size. The other quantities are unchecked. No measured shift was compared for U.", "limits": "There is no silicon channel, gate metal or fixed charge, and the layer was put at the interface by hand. The potentials have no explicit long-range electrostatics. PET-MAD's energies favour large dipoles more than r²SCAN's do, so it probably exaggerates differences between layers. The slab's free faces can set its gap. The melt's height is fixed by an assumed volume for each oxide, which the added thickness mostly repeats.", "note": "This is one small glass. Its step scatters from glass to glass by 0.6 to 1.2 V, depending on the layer, so only the mean of many is a prediction. A state's shares are as the DFT code divides it among the atoms, and another division would give other shares.", "zero_of_the_shifts": "The blank only adds HfO₂ to HfO₂, which should shift nothing, yet its vacuum step lies 0.26 ± 0.05 V from that of the stack with no layer, for an unknown cause. So the zero of these shifts is unsure by about that much, and those from the blank were mostly more negative than the measured ones.", "threshold_shift_of_all_cells_V": {"mean": -0.339, "standard_error": 0.064, "cells": 125, "mean_from_the_stack_with_no_layer": -0.081}, "r2SCAN": {"vacuum_step_hafnia_less_silica_eV": -0.786, "slab_gap_eV": 1.503, "highest_filled_state_shares": {"Si": 0.0, "O": 0.96, "Hf": 0.04, "U": 0.0, "La": 0.0}, "lowest_empty_state_shares": {"Si": 0.0, "O": 0.12, "Hf": 0.0, "U": 0.88, "La": 0.0}, "threshold_shift_V": -1.615, "largest_force_left_eV_per_angstrom": 0.097, "dopants": {"La": {"effective_coordination_number": 4.81, "oxygen_bond_angstrom": 2.392, "share_of_its_oxygens_on_Si": 0.25, "share_of_its_oxygens_on_Hf": 0.65}, "U": {"effective_coordination_number": 4.35, "oxygen_bond_angstrom": 2.0, "share_of_its_oxygens_on_Si": 0.19, "share_of_its_oxygens_on_Hf": 0.62}}, "Si_O_Si_bridges": 42, "oxygens_on_one_Si": 12, "O_O_bonds": 0}, "structure_from_the_learned_potentials": {"cell_angstrom": [10.5, 10.5, 30.0], "elements": "Si O O O O O Si Si Si O O Si O O O O Si O Si O O Si Si O O O Si O O Si O O Si Si O Si O Si O O Si Si Si O O O O O Si O O O O O O O O O Si O O O Si O Si O Si O O O Si O Hf Hf Hf O O O O O O O O O O O O Hf Hf Hf O O Hf Hf Hf O Hf Hf O Hf Hf O O O O O Hf O O O Hf Hf O Hf O O O Hf O Hf O O O O O O O O Hf O O O O O O Hf Hf Hf O Hf O O O O O O U O O O U U O O O La La O La O O O O O O O O O La U", "tags": "11100010111010010101100000010100011110001100100101010010101101101001010122221122211221111112112221212121112211112111221221111222221221212221112211111111111111111111111111", "positions_angstrom": [[9.813, 6.594, 10.902], [8.99, 5.541, 9.944], [3.524, 7.462, 9.979], [1.648, 9.165, 5.668], [3.771, 7.743, 5.29], [7.476, 1.032, 5.93], [1.395, 4.797, 15.972], [8.667, 5.42, 8.344], [5.786, 4.897, 12.32], [1.914, 10.334, 11.626], [5.887, 3.698, 11.248], [5.131, 8.196, 6.077], [3.161, 4.126, 18.765], [7.151, 5.95, 8.224], [3.136, 3.356, 7.233], [5.258, 6.258, 11.621], [9.757, 3.975, 6.321], [7.261, 5.345, 12.864], [4.71, 3.02, 7.205], [4.074, 1.78, 10.987], [1.79, 4.348, 9.364], [0.182, 9.459, 6.284], [2.316, 7.725, 5.986], [6.136, 0.165, 7.953], [9.752, 8.157, 5.946], [8.655, 4.036, 7.51], [6.038, 0.501, 6.393], [9.336, 9.806, 12.267], [9.465, 2.635, 5.516], [1.707, 4.536, 10.956], [4.958, 1.707, 6.267], [1.26, 6.576, 5.567], [10.224, 6.617, 6.131], [3.714, 6.67, 11.384], [4.236, 1.369, 18.744], [5.386, 2.45, 10.318], [4.969, 4.461, 13.655], [5.891, 5.716, 7.235], [1.317, 1.88, 8.534], [0.708, 3.971, 7.038], [6.65, 10.495, 9.529], [4.296, 5.148, 14.986], [0.189, 0.71, 8.693], [9.818, 6.382, 7.703], [6.893, 8.097, 12.414], [0.458, 9.828, 7.859], [9.933, 0.17, 5.568], [6.684, 1.478, 10.186], [9.016, 1.282, 6.284], [2.691, 4.906, 14.965], [6.062, 6.858, 6.061], [10.388, 0.319, 10.198], [9.345, 1.273, 7.905], [4.539, 5.926, 8.126], [3.109, 5.158, 11.384], [2.402, 7.455, 7.596], [9.191, 6.702, 12.395], [9.585, 5.311, 5.393], [9.411, 9.599, 10.678], [0.628, 5.718, 11.287], [4.741, 8.423, 7.647], [3.078, 7.53, 12.572], [7.744, 6.929, 13.142], [5.104, 2.772, 8.749], [6.09, 9.514, 12.237], [5.697, 9.625, 5.57], [1.774, 3.389, 8.104], [9.977, 8.088, 10.333], [5.662, 4.224, 6.635], [4.893, 4.484, 16.317], [3.788, 7.325, 8.403], [5.741, 9.654, 10.624], [4.442, 4.513, 24.27], [7.942, 9.765, 24.289], [6.192, 1.848, 23.174], [7.942, 0.733, 22.896], [2.86, 9.767, 20.77], [6.015, 9.772, 20.818], [6.194, 8.471, 24.658], [4.443, 3.26, 22.686], [7.946, 8.515, 22.703], [4.611, 6.755, 14.891], [1.528, 10.391, 17.22], [6.19, 5.66, 24.703], [6.189, 0.414, 24.71], [9.874, 9.95, 20.44], [9.848, 7.295, 20.698], [6.247, 5.768, 19.524], [2.476, 6.009, 18.984], [7.905, 10.409, 20.274], [6.053, 7.006, 21.068], [4.442, 0.732, 22.888], [0.931, 8.35, 16.711], [1.032, 8.848, 20.617], [4.441, 9.767, 24.286], [0.942, 0.734, 22.889], [0.942, 4.514, 24.276], [7.773, 3.114, 20.578], [4.444, 8.512, 22.702], [1.438, 1.471, 15.899], [7.94, 4.512, 24.274], [1.53, 7.722, 14.867], [2.692, 0.417, 24.706], [1.269, 3.246, 11.802], [4.44, 6.624, 19.064], [9.611, 7.74, 17.318], [2.694, 7.103, 23.183], [9.688, 3.221, 24.649], [4.506, 9.358, 18.906], [3.528, 1.644, 16.376], [4.423, 0.666, 20.55], [8.047, 1.136, 17.246], [9.695, 8.473, 24.659], [4.454, 8.185, 20.518], [2.655, 7.16, 20.948], [9.575, 2.296, 21.079], [7.942, 5.988, 22.89], [9.691, 1.851, 23.178], [1.506, 5.995, 17.112], [9.693, 7.104, 23.184], [2.694, 5.661, 24.704], [3.02, 8.396, 16.696], [8.09, 5.054, 20.275], [8.14, 1.69, 19.189], [2.859, 1.895, 21.084], [2.693, 3.221, 24.641], [0.937, 3.261, 22.692], [9.693, 0.416, 24.71], [2.692, 1.85, 23.172], [7.941, 3.261, 22.689], [9.777, 1.43, 16.251], [9.692, 5.661, 24.704], [0.944, 5.986, 22.89], [1.272, 7.889, 18.831], [0.942, 8.511, 22.702], [4.665, 3.104, 17.765], [0.942, 9.768, 24.285], [6.193, 7.103, 23.182], [6.191, 3.219, 24.643], [3.698, 10.227, 17.332], [0.861, 5.165, 19.84], [6.277, 1.786, 21.063], [4.443, 5.986, 22.885], [2.692, 8.473, 24.656], [2.544, 10.317, 14.552], [10.168, 9.529, 15.074], [2.59, 1.214, 12.493], [5.024, 9.72, 15.899], [0.722, 1.64, 13.979], [7.631, 10.476, 15.607], [3.36, 8.428, 14.482], [9.246, 0.387, 14.141], [0.107, 4.904, 15.002], [7.733, 9.904, 18.345], [3.558, 2.257, 13.622], [7.257, 8.234, 16.561], [1.146, 2.912, 20.137], [8.101, 9.778, 9.713], [9.89, 4.047, 13.212], [4.673, 9.642, 13.085], [1.38, 3.313, 16.653], [6.038, 3.792, 19.167], [6.917, 0.185, 12.975], [7.889, 7.2, 14.688], [7.395, 6.794, 18.383], [8.542, 2.106, 13.68], [6.367, 2.087, 16.81], [9.427, 4.878, 17.883], [5.578, 1.145, 14.713], [9.584, 6.274, 19.02]]}, "structure_after_r2SCAN": {"cell_angstrom": [10.5, 10.5, 30.0], "elements": "Si O O O O O Si Si Si O O Si O O O O Si O Si O O Si Si O O O Si O O Si O O Si Si O Si O Si O O Si Si Si O O O O O Si O O O O O O O O O Si O O O Si O Si O Si O O O Si O Hf Hf Hf O O O O O O O O O O O O Hf Hf Hf O O Hf Hf Hf O Hf Hf O Hf Hf O O O O O Hf O O O Hf Hf O Hf O O O Hf O Hf O O O O O O O O Hf O O O O O O Hf Hf Hf O Hf O O O O O O U O O O U U O O O La La O La O O O O O O O O O La U", "tags": "11100010111010010101100000010100011110001100100101010010101101101001010122221122211221111112112221212121112211112111221221111222221221212221112211111111111111111111111111", "positions_angstrom": [[9.828, 6.598, 10.853], [9.001, 5.511, 9.936], [3.498, 7.439, 9.973], [1.648, 9.165, 5.668], [3.771, 7.743, 5.29], [7.476, 1.032, 5.93], [1.39, 4.832, 15.668], [8.667, 5.42, 8.344], [5.856, 4.851, 12.227], [2.025, 10.245, 11.403], [6.026, 3.589, 11.246], [5.131, 8.196, 6.077], [3.07, 4.049, 18.534], [7.151, 5.95, 8.224], [3.136, 3.356, 7.233], [5.328, 6.109, 11.362], [9.757, 3.975, 6.321], [7.289, 5.357, 12.817], [4.71, 3.02, 7.205], [4.174, 1.723, 10.985], [1.792, 4.378, 9.342], [0.182, 9.459, 6.284], [2.316, 7.725, 5.986], [6.136, 0.165, 7.953], [9.752, 8.157, 5.946], [8.655, 4.036, 7.51], [6.038, 0.501, 6.393], [9.282, 9.695, 12.169], [9.465, 2.635, 5.516], [1.684, 4.52, 10.939], [4.958, 1.707, 6.267], [1.26, 6.576, 5.567], [10.224, 6.617, 6.131], [3.785, 6.573, 11.307], [4.203, 1.282, 18.567], [5.465, 2.391, 10.284], [4.999, 4.479, 13.552], [5.891, 5.716, 7.235], [1.317, 1.88, 8.534], [0.708, 3.971, 7.038], [6.685, 10.44, 9.483], [4.366, 5.201, 14.893], [0.189, 0.71, 8.693], [9.818, 6.382, 7.703], [6.655, 8.05, 12.457], [0.458, 9.828, 7.859], [9.933, 0.17, 5.568], [6.764, 1.423, 10.136], [9.016, 1.282, 6.284], [2.759, 5.053, 14.795], [6.062, 6.858, 6.061], [10.357, 0.318, 10.191], [9.345, 1.273, 7.905], [4.539, 5.926, 8.126], [3.09, 5.112, 11.397], [2.402, 7.455, 7.596], [9.103, 6.856, 12.256], [9.585, 5.311, 5.393], [9.43, 9.526, 10.583], [0.603, 5.695, 11.301], [4.741, 8.423, 7.647], [3.316, 7.444, 12.565], [7.704, 6.966, 13.077], [5.104, 2.772, 8.749], [5.985, 9.512, 12.15], [5.697, 9.625, 5.57], [1.774, 3.389, 8.104], [10.075, 8.058, 10.211], [5.662, 4.224, 6.635], [4.908, 4.449, 16.199], [3.788, 7.325, 8.403], [5.74, 9.6, 10.526], [4.355, 4.287, 24.044], [7.855, 9.54, 24.062], [6.105, 1.623, 22.947], [7.855, 0.508, 22.67], [2.76, 9.577, 20.625], [5.925, 9.557, 20.62], [6.107, 8.245, 24.431], [4.356, 3.034, 22.459], [7.859, 8.289, 22.476], [4.764, 6.797, 14.907], [1.488, 10.366, 17.055], [6.103, 5.434, 24.476], [6.102, 0.189, 24.483], [9.743, 9.803, 20.246], [9.786, 7.144, 20.469], [6.149, 5.639, 19.273], [2.396, 5.941, 18.745], [7.766, 10.321, 20.114], [5.94, 6.788, 20.845], [4.355, 0.507, 22.662], [0.822, 8.308, 16.525], [0.902, 8.709, 20.423], [4.354, 9.541, 24.059], [0.855, 0.508, 22.662], [0.855, 4.289, 24.049], [7.676, 2.989, 20.375], [4.357, 8.287, 22.475], [1.337, 1.414, 15.679], [7.854, 4.287, 24.047], [1.524, 7.774, 14.62], [2.605, 0.191, 24.48], [1.228, 3.18, 11.688], [4.379, 6.552, 18.777], [9.53, 7.715, 17.147], [2.607, 6.877, 22.956], [9.602, 2.995, 24.422], [4.347, 9.303, 18.739], [3.471, 1.63, 16.22], [4.317, 0.478, 20.346], [7.966, 1.051, 17.09], [9.608, 8.248, 24.432], [4.363, 8.028, 20.306], [2.579, 6.952, 20.695], [9.478, 2.114, 20.873], [7.856, 5.763, 22.664], [9.604, 1.626, 22.951], [1.418, 5.992, 16.854], [9.606, 6.878, 22.957], [2.607, 5.436, 24.477], [2.96, 8.367, 16.494], [8.04, 4.912, 19.979], [8.094, 1.634, 18.969], [2.754, 1.702, 20.854], [2.606, 2.996, 24.414], [0.85, 3.035, 22.465], [9.606, 0.19, 24.484], [2.605, 1.624, 22.945], [7.854, 3.035, 22.462], [9.728, 1.37, 16.131], [9.605, 5.436, 24.477], [0.857, 5.76, 22.663], [1.219, 7.828, 18.602], [0.855, 8.286, 22.475], [4.564, 3.027, 17.595], [0.855, 9.542, 24.058], [6.106, 6.878, 22.955], [6.104, 2.993, 24.416], [3.611, 10.247, 17.17], [0.748, 5.068, 19.519], [6.251, 1.538, 20.817], [4.356, 5.76, 22.658], [2.605, 8.248, 24.429], [2.451, 10.348, 14.403], [10.169, 9.531, 14.98], [2.589, 1.104, 12.369], [4.926, 9.717, 15.693], [0.513, 1.552, 13.769], [7.576, 10.383, 15.433], [3.365, 8.426, 14.407], [9.132, 0.307, 14.006], [0.148, 4.966, 14.649], [7.564, 9.845, 18.166], [3.361, 2.244, 13.544], [7.002, 8.166, 16.409], [1.038, 2.829, 20.004], [8.118, 9.679, 9.619], [9.787, 3.866, 13.059], [4.541, 9.816, 12.913], [1.354, 3.313, 16.257], [5.922, 3.654, 19.032], [6.888, 0.149, 12.846], [7.937, 7.258, 14.602], [7.309, 6.695, 18.161], [8.342, 2.069, 13.694], [6.304, 2.016, 16.616], [9.321, 4.834, 17.552], [5.559, 1.229, 14.53], [9.479, 6.17, 18.757]]}, "run_times": ["melt and quench of 2 cells with the learned potential PET-MAD, 64 runs (170 atoms): 2,102 to 7,234 s each on 4 vCPUs (AMD EPYC, Intel Xeon).", "r²SCAN relaxation, 128 runs (170 atoms): 391 to 4,549 s each on 16 vCPUs (AMD EPYC, Intel Xeon).", "HSE06 single point, 4 runs (170 atoms): 601 to 2,364 s each on 16 vCPUs (AMD EPYC, Intel Xeon)."]}